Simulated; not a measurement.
{"material": "amorphous W₆₀Si₂₀N₂₀", "nominal_atomic_percent": {"N": 20, "Si": 20, "W": 60}, "how_its_cells_were_made": "The learned potential PET-MAD-S 1.6 cooled 6 melts of about 100 atoms (starting temperature 3800 to 4300 K) at 84 to 95 K/ps, with its pressure corrected to DFT's, to 45% of their starting temperature, and then to 300 K in a few ps. VASP, in r²SCAN at one k-point, without spin, then relaxed each glass's atoms and volume at 0 K. Springs keep nitrogen atoms from pairing while a cell is hot, so a real melt might lose that nitrogen as gas. So fast a quench leaves more disorder than a real glass has, and the composition may really crystallise or unmix. A quench can leave far fewer Si–N bonds than a sputtered film has.", "cell": "Number 1 of 6. One cell's values scatter about the glass's.", "atoms_in_the_cell": {"N": 20, "Si": 20, "W": 60}, "structure": {"method": "A learned potential's quench, relaxed in r²SCAN by VASP.", "cubic_cell_side_angstrom": 11.179, "positions_angstrom": {"N": [[9.99, 10.02, 8.33], [0.38, 5.92, 6.76], [7.17, 5.33, 8.13], [7.59, 7.6, 3.97], [9.4, 7.55, 6.58], [9.32, 1.13, 6.18], [2.86, 2.32, 10.23], [2.4, 10.25, 4.57], [6.01, 7.46, 8.7], [10.97, 11.06, 4.54], [6.78, 8.06, 6.37], [7.9, 8.62, 0.34], [1.2, 11.05, 2.37], [8.23, 4.6, 5.67], [2.46, 6.59, 3.7], [0.22, 8.61, 5.12], [8.58, 7.52, 9.08], [6.51, 1.01, 10.7], [2.42, 2.38, 2.77], [7.32, 10.8, 3.81]], "Si": [[2.61, 4.85, 9.22], [5.76, 6.28, 0.45], [5.45, 3.97, 10.98], [3.61, 7.44, 6.17], [10.61, 1.32, 3.58], [4.14, 11.17, 0.92], [2.04, 3.27, 6.02], [6.54, 10.97, 6.41], [10.9, 1.83, 9.29], [2.54, 7.63, 10.59], [11.17, 8.37, 0.73], [0.75, 4.73, 1.69], [7.2, 6.45, 9.43], [4.9, 5.68, 4.58], [9.63, 2.89, 0.45], [2.76, 5.0, 3.03], [6.86, 2.02, 7.47], [7.26, 3.17, 2.93], [9.7, 4.53, 9.9], [1.98, 9.29, 8.91]], "W": [[10.93, 2.27, 6.61], [8.32, 0.84, 2.54], [1.78, 7.13, 1.84], [7.88, 4.93, 0.85], [10.2, 6.5, 2.34], [1.85, 9.16, 6.36], [7.26, 7.64, 2.0], [7.89, 5.54, 3.81], [8.93, 10.75, 5.01], [8.27, 9.18, 7.05], [3.33, 2.54, 1.0], [0.22, 9.48, 3.26], [2.04, 9.81, 1.04], [3.52, 11.07, 7.89], [1.07, 6.84, 5.06], [0.84, 3.31, 3.93], [8.63, 3.99, 7.64], [9.49, 7.83, 4.68], [7.55, 2.83, 9.99], [5.74, 8.05, 4.64], [3.13, 8.59, 3.67], [5.53, 3.96, 8.34], [5.91, 1.75, 1.35], [0.59, 11.05, 7.9], [1.69, 6.94, 7.99], [9.74, 3.85, 2.71], [0.51, 6.07, 10.59], [4.24, 9.58, 10.15], [9.03, 0.69, 8.13], [9.25, 6.9, 10.97], [2.2, 2.26, 8.27], [10.23, 5.02, 5.47], [3.78, 3.06, 4.18], [8.64, 0.7, 11.02], [6.49, 10.94, 8.99], [4.52, 8.18, 1.32], [4.37, 2.02, 6.59], [8.75, 2.66, 4.98], [3.14, 0.47, 3.15], [0.98, 3.4, 10.73], [6.11, 1.31, 4.48], [4.4, 6.51, 9.45], [4.84, 1.8, 9.7], [6.47, 10.16, 0.47], [5.81, 6.38, 6.94], [5.32, 9.02, 7.56], [1.68, 0.74, 5.62], [10.88, 10.27, 10.37], [3.64, 4.9, 6.81], [2.1, 0.44, 10.24], [0.43, 4.32, 8.05], [5.23, 4.59, 2.36], [3.28, 5.31, 0.53], [6.32, 3.82, 5.47], [10.06, 6.49, 8.14], [9.22, 9.63, 1.64], [0.08, 0.93, 1.04], [8.53, 9.44, 9.79], [4.29, 10.45, 5.39], [5.58, 10.21, 2.97]]}}, "density": {"method": "The volume that VASP's r²SCAN gave after the learned potential's quench.", "known_error": "Against 31 measured amorphous metals it was 3% high on average, and its root-mean-square error in a change was 9%.", "g_per_cm3": 14.1}, "resistivity": {"method": "Calculated by the Kubo–Greenwood formula, in r²SCAN without spin, by our plane-wave PAW DFT code, at 500 eV on a shifted 3×3×3 mesh. The formula's delta function is broadened to a half-width of 0.1 eV at 1/e of its height. The conductivity is averaged over the axes. The structure is VASP's relaxed one, with no thermal motion, so the temperature enters only by the Fermi function. Spin–orbit coupling, localisation beyond the cell, and a real sample's impurities, voids and surfaces are left out.", "known_error": "It narrowly missed our bar on 93 measured amorphous metals with under 40% of Mn, Fe and Co. It was about 10% low on average, and the root-mean-square error of the logarithm was 26% (32% among films), against 53% for one constant. By a split made afterwards, the 71 that are based on transition metals give 21% against 28%, with 83% of clearly different pairs in the right order, where our bar is 85%. All ten that measure over 300 µΩ cm came out at 0.4 to 0.7 of that. Only one of the 93 held nitrogen, and none was a boride or phosphide of an early transition metal.", "cautions": ["Some of these results are doubtful; see the notes after them."], "at_300_k_microohm_cm": 197.0, "at_other_broadenings_microohm_cm": {"0.05 eV": 199.0, "0.2 eV": 192.0, "0.4 eV": 187.0}, "notes_on_the_results": {"cautions": ["In this cell, the program found no broadening at which the conductivity is level at 300 K.", "Among the checked alloys that were calculated at 100 to 200 µΩ cm, one constant did as well as this method (22%), so a small difference from another such alloy may not be real."]}}, "density_of_states": {"method": "Our sums over the same levels, in r²SCAN without spin, by our plane-wave PAW DFT code, each broadened by exp(−x²/s²) with s = 0.15 eV, and counting both spins.", "known_error": "It wasn't checked against measurements. A measured Sommerfeld coefficient is larger than the bare one, by the electrons' coupling to vibrations and spins.", "at_the_fermi_level_per_ev_and_atom": 0.45}, "run_times": ["r²SCAN ground state and Kubo–Greenwood sums in our DFT code (100 atoms): 195 s on 16 vCPUs (AMD EPYC)."]}